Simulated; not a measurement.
{"formula": "AgSeF6", "space_group": "Fm-3m", "property": "Bader charges", "method": {"name": "r²SCAN, with Bader's analysis of the density", "program": "our DFT code", "known_error": "In our tests on over 100 crystals, our DFT code's and VASP's mean charges of an element differed by 0.01 e in the median, and by about 0.3 e at most, in perchlorates, where our DFT code's match a calculation with all the electrons."}, "notes": ["A Bader charge is not an oxidation state: in a salt it's usually smaller, and in an alloy it also counts how the atoms share the space.", "Our own script averages the atoms' charges, and gives any maximum of the density on a bond between two like atoms of a non-metal or metalloid to those atoms.", "Electrons between the atoms, as in an electride, count as an atom's unless the density has a maximum there."], "caution": "The crystal's structure or ground state is in some doubt; see the notes after the results.", "structure": {"cell": {"a": 8.29}, "sites": [["Ag", "4a", 0, 0, 0], ["Se", "4b", 0.5, 0.5, 0.5], ["F", "24e", 0.2751, 0, 0]], "relaxed_in": "r²SCAN", "starting_structure": "a calculated one from the Open Quantum Materials Database"}, "values": {"mean_charges_e": {"Ag": 1.09, "Se": 2.63, "F": -0.62}, "mean_basin_volumes_Å3": {"Ag": 17.4, "Se": 8.2, "F": 15.7}}, "ground_state": {"method": "r²SCAN", "program": "our DFT code", "energy_above_hull_meV_per_atom": 74, "magnetic_order": "none"}, "notes_on_the_results": {"notes": ["The basins leave out 16% of the cell, where the density is under 0.001 electrons per bohr³.", "The remaining notes are on the crystal's structure and ground state.", "The crystal's relaxation began in space group P-1 with 8 atoms in the primitive cell, and ended within 0.03 Å of the higher symmetry of space group Fm-3m.", "In our runs, under 1% of the halogen-rich crystals that began from a measured structure were metals without moments. So the real crystal may distort, split its valences or take moments, and have a gap, though HSE06 seldom opened one in such a metal's own structure."]}, "run_times": {"this_property": ["Our DFT code, r²SCAN single point with Bader charges (8 atoms, 9×9×9 k-mesh): 21 s on 4 vCPUs (AMD EPYC)."]}}